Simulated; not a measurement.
{"formula": "Ba4HfTi3O12", "space_group": "I4mm", "property": "band gap", "method": {"name": "HSE06, without phonons or spin–orbit coupling, but for the values that name the coupling", "program": "dft", "known_error": "In our tests on 25 oxides of early transition metals to which it gave 2 to 4 eV, HSE06 missed the measured gap, mostly an edge of absorption, by 0.4 eV on average, and was usually too wide."}, "notes": ["Whether the gap is direct is left open, since the calculated cell is nearly 4 copies of a smaller one, whose bands it folds together.", "The change that spin–orbit coupling makes to the gap is from HSE06 made self-consistent with it."], "structure": {"cell": {"a": 8.061, "c": 8.185}, "sites": [["Ba", "8c", 0.2493, 0.2493, 0], ["Hf", "2a", 0, 0, 0.2527], ["Ti", "2a", 0, 0, 0.7507], ["Ti", "4b", 0, 0.5, 0.2377], ["O", "2a", 0, 0, 0.0001], ["O", "2a", 0, 0, 0.5129], ["O", "4b", 0, 0.5, 0.0154], ["O", "8d", 0.2496, 0, 0.7557], ["O", "8d", 0.2574, 0, 0.2584]], "relaxed_in": "r²SCAN", "starting_structure": "an ordered model of a disordered alloy, made by putting other elements into a structure from the Materials Project or the Crystallography Open Database and relaxing it with the learned potential PET-OMat"}, "values": {"band_gap_eV": 3.59, "gap_type": null, "least_direct_gap_eV": null, "band_gap_with_spin_orbit_eV": 3.59}, "ground_state": {"method": "r²SCAN", "program": "dft", "energy_above_hull_meV_per_atom": 8, "band_gap_eV": 2.5, "band_gap_with_spin_orbit_eV": 2.5, "magnetic_order": "none"}, "run_times": {"this_property": ["HSE06 single point, 2 runs (20 atoms): 10 s (16 k-points) and 25 s (32 k-points) on 16 vCPUs (AMD EPYC).", "HSE06+SOC single point (20 atoms, 16 k-points): 90 s on 16 vCPUs (AMD EPYC).", "Together these used 33 vCPU-minutes."]}}